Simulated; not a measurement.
{"formula": "AgSbS2", "space_group": "Fdd2", "property": "orbital make-up of the electronic states", "method": {"name": "r²SCAN, with Löwdin's projections of the states", "program": "our DFT code", "known_error": "In our tests on 61 crystals, our DFT code and VASP agreed within 0.05 eV on a centre and 1 point on a share nine times in ten, but another choice of orbitals often changes a share by 10 to 60% of itself, and typically moves a centre by 0.1 eV, or by 0.3 for an early metal's d and 0.7 for a metal's p."}, "notes": ["Our DFT code projects the states on free atoms' orbitals, made orthogonal by Löwdin's method, and our own script averages over energy, so counts and shares are approximate.", "A shell's centre is the mean energy of the middle 80% of its filled states, over all its element's atoms, and its marks are the means around their 10% and 90% points. Its count includes its share of the bonds, so a formally empty shell has one too.", "Energies are from the valence-band top, and states are counted down to −12 eV, or −17 for Sb 5s, Sb 5p and S 3p. A shell may have gaps between its marks, so its centre is a mean and needn't be a level. Weight in a distant band can pull a mark far out, and the centre too.", "The shares of the highest filled and the lowest empty state are means over any states that are degenerate with them. Those within 0.3 eV can differ, since a flatter band nearby can outweigh that state.", "The rest of the states lies in shells that aren't named, such as most elements' outer s, or in no orbital, as between the atoms. Most metals' empty p shells aren't projected on, so their neighbours' counts and shares take in part of that weight.", "These states are calculated without spin–orbit coupling, which would split Sb 5p.", "The remaining notes are on the crystal's structure and ground state.", "r²SCAN puts Cu's and Ag's filled d levels too high, so such a compound's gap is typically 0.6 to 1.1 eV too narrow, and can close.", "With spin–orbit coupling a gap in r²SCAN is usually too narrow, so it needn't be nearer the real one than the gap without."], "caution": "The crystal's structure or ground state is in some doubt; see the notes after the results.", "values": {"filled_shells": {"Ag 4d": {"electrons_per_atom": 9.9, "centre_eV": -3.62, "lower_mark_eV": -4.8, "upper_mark_eV": -2.1}, "Sb 5s": {"electrons_per_atom": 1.9, "centre_eV": -8.97, "lower_mark_eV": -14.5, "upper_mark_eV": -2.0}, "Sb 5p": {"electrons_per_atom": 2.4, "centre_eV": null, "lower_mark_eV": null, "upper_mark_eV": -1.8}, "S 3p": {"electrons_per_atom": 4.7, "centre_eV": -3.61, "lower_mark_eV": -6.5, "upper_mark_eV": -1.2}}, "shares_within_0.3_eV_of_the_valence_band_top_percent": {"S 3p": 59, "Sb 5p": 14, "Sb 5s": 13, "Ag 4d": 12, "the rest": 3}, "shares_within_0.3_eV_of_the_conduction_band_bottom_percent": {"Sb 5p": 58, "S 3p": 20, "Ag 4d": 3, "Sb 5s": 2, "the rest": 17}, "shares_of_the_highest_filled_state_percent": {"S 3p": 58, "Sb 5p": 15, "Sb 5s": 13, "Ag 4d": 11, "the rest": 2}, "shares_of_the_lowest_empty_state_percent": {"Sb 5p": 61, "S 3p": 18, "Ag 4d": 4, "Sb 5s": 1, "the rest": 17}}, "structure": {"cell": {"a": 7.879, "b": 11.148, "c": 8.077}, "sites": [["Ag", "8a", 0, 0, 0], ["Sb", "8a", 0, 0, 0.4786], ["S", "16b", 0.0207, 0.251, 0.939]], "relaxed_in": "r²SCAN", "starting_structure": "a calculated one from the Alexandria database"}, "ground_state": {"method": "r²SCAN", "program": "our DFT code", "energy_above_hull_meV_per_atom": 39, "magnetic_order": "none"}, "notes_on_the_results": {"notes": ["Part of Sb 5p lies far down, among the s bands, which pull its lower mark down to −13.2 eV, and can pull its centre too, which comes out at −5.23 eV, so neither is given as a value.", "The remaining notes are on the crystal's structure and ground state.", "The crystal lies 39 meV per atom above another structure of this formula, a measured one (COD 9002733) in space group C2/c."]}, "run_times": {"this_property": ["Our DFT code, r²SCAN single point with density of states (8 atoms, 6×6×6 k-mesh, 11×11×11 k-mesh for the density of states): 22 s on 16 vCPUs (AMD EPYC)."]}}